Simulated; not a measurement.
{"material": "amorphous Be₀.₉Ca₀.₁O₁ on 4H-SiC", "family": "amorphous insulators on GaN and silicon carbide", "design": {"channel": "4H-SiC", "host": "Be", "guest": "Ca", "share": 0.1, "nitrogen": 0}, "what": "one periodic stack of amorphous Be₀.₉Ca₀.₁O₁ and 4H-SiC(0001), with two interfaces", "formula": "Be62Ca7C120H24O81Si120", "method": "Quenched from the melt with the learned potential PET-MAD, and partly relaxed in r²SCAN with the channel's inner planes held. The barriers use this stack's line-up, HSE06 edges for the channel, and dielectric-dependent PBE0 edges for the vibrating glass. The channel is two mirrored halves, whose backs are capped with hydrogen and face each other across a gap.", "check_against_measurements": {"summary": "Barriers for holes were compared with 18 photoemission values from three groups, mostly of simple oxides on GaN. A change of insulator within one group's values was 0.63 eV off, against 1.03 eV for predicting no change, but among the metal oxides alone it was hardly better than predicting no change. Barriers for electrons failed the same check (1.6 eV off, no better than no change), and oxynitrides, the interface's own dipole and the other properties are unchecked.", "properties": {"barrier for holes": {"bar": "missed, with an error in a change of 0.63 eV, where 0.5 was allowed and predicting no change gives 1.03", "least_change_taken_as_resolved": "0.65 eV"}}, "failed": {"barrier for electrons": "an error in a change of 1.63 eV, against a bar of 0.50 and 1.60 for predicting no change"}}, "known_limit": "Against 12 measured cases on GaN and SiC, ten of this method's conduction edges were within about 0.8 eV, as often high as low. MgO's was about 3 eV too low, and that of an oxide of Al and Ti 1.5 eV too high. So a change in the barrier for electrons between insulators was no better than predicting none.", "caveats": ["By our own rule, a cell is partly crystallised if its cations' strongest Bragg peak is over half a perfect crystal's. Glassy ones have 0.15 to 0.4 of it, and some lie between.", "The hybrid's gaps of these glasses can miss those of real films by about 2 eV either way. Silica's is 9.9 eV against a measured 8.9 (Afanas'ev and Stesmans, 2000), and MgO's barriers on GaN are 2.3 eV for holes and 0.1 for electrons, against a measured 1.2 and 2.8 (Supardan and colleagues, 2019)."], "quench_ps": 14.7, "partly_crystallised": false, "strongest_bragg_peak_of_the_cations": 0.136, "barriers_ev": {"electrons": 2.006, "holes": 2.59}, "r2scan_gap_at_one_k_point_ev": 2.253, "largest_force_left_ev_angstrom": 0.056, "structure_from_learned_potential": {"lattice_angstrom": [[9.228, 5.328, 0.0], [-9.228, 5.328, 0.0], [0.0, 0.0, 44.423]], "sites_fractional": [["Si", 0.9976, 0.4983, 0.6162], ["Si", 0.1616, 0.8275, 0.6167], ["Si", 0.0008, 0.9977, 0.618], ["Si", 0.1647, 0.3285, 0.6161], ["Si", 0.3284, 0.666, 0.616], ["Si", 0.3323, 0.1606, 0.6162], ["Si", 0.4916, 0.4925, 0.6168], ["Si", 0.6653, 0.8319, 0.6184], ["Si", 0.4992, 0.9978, 0.6191], ["Si", 0.6623, 0.3351, 0.6176], ["Si", 0.8335, 0.668, 0.617], ["Si", 0.8387, 0.1642, 0.6178], ["C", 0.1636, 0.6644, 0.6015], ["C", 0.3316, 0.9943, 0.6033], ["C", 0.1662, 0.1633, 0.6027], ["C", 0.3297, 0.4986, 0.6029], ["C", 0.4988, 0.8316, 0.6037], ["C", 0.496, 0.3298, 0.6018], ["C", 0.6616, 0.6623, 0.6045], ["C", 0.833, 0.9962, 0.603], ["C", 0.6682, 0.1667, 0.6053], ["C", 0.8307, 0.4987, 0.6029], ["C", 0.9994, 0.8334, 0.6023], ["C", 0.9996, 0.3315, 0.6029], ["Si", 0.1661, 0.6665, 0.5597], ["Si", 0.333, 0.9988, 0.5605], ["Si", 0.1664, 0.1657, 0.5602], ["Si", 0.3327, 0.4998, 0.5601], ["Si", 0.5, 0.8335, 0.5607], ["Si", 0.4995, 0.3329, 0.5599], ["Si", 0.6657, 0.666, 0.5609], ["Si", 0.8332, 0.9991, 0.5606], ["Si", 0.667, 0.1666, 0.5613], ["Si", 0.8327, 0.4998, 0.5604], ["Si", 1.0, 0.8338, 0.5602], ["Si", 0.9996, 0.3327, 0.5602], ["C", 0.1667, 0.5, 0.5462], ["C", 0.3333, 0.8333, 0.5462], ["C", 0.1667, 1.0, 0.5462], ["C", 0.3333, 0.3333, 0.5462], ["C", 0.5, 0.6667, 0.5462], ["C", 0.5, 0.1667, 0.5462], ["C", 0.6667, 0.5, 0.5462], ["C", 0.8333, 0.8333, 0.5462], ["C", 0.6667, 1.0, 0.5462], ["C", 0.8333, 0.3333, 0.5462], ["C", 0.0, 0.6667, 0.5462], ["C", 0.0, 0.1667, 0.5462], ["Si", 0.1667, 0.5, 0.5035], ["Si", 0.3333, 0.8333, 0.5035], ["Si", 0.1667, 1.0, 0.5035], ["Si", 0.3333, 0.3333, 0.5035], ["Si", 0.5, 0.6667, 0.5035], ["Si", 0.5, 0.1667, 0.5035], ["Si", 0.6667, 0.5, 0.5035], ["Si", 0.8333, 0.8333, 0.5035], ["Si", 0.6667, 1.0, 0.5035], ["Si", 0.8333, 0.3333, 0.5035], ["Si", 0.0, 0.6667, 0.5035], ["Si", 0.0, 0.1667, 0.5035], ["C", 0.1667, 0.6667, 0.4893], ["C", 0.3333, 0.0, 0.4893], ["C", 0.1667, 0.1667, 0.4893], ["C", 0.3333, 0.5, 0.4893], ["C", 0.5, 0.8333, 0.4893], ["C", 0.5, 0.3333, 0.4893], ["C", 0.6667, 0.6667, 0.4893], ["C", 0.8333, 0.0, 0.4893], ["C", 0.6667, 0.1667, 0.4893], ["C", 0.8333, 0.5, 0.4893], ["C", 0.0, 0.8333, 0.4893], ["C", 0.0, 0.3333, 0.4893], ["Si", 0.1667, 0.6667, 0.4468], ["Si", 0.3333, 0.0, 0.4468], ["Si", 0.1667, 0.1667, 0.4468], ["Si", 0.3333, 0.5, 0.4468], ["Si", 0.5, 0.8333, 0.4468], ["Si", 0.5, 0.3333, 0.4468], ["Si", 0.6667, 0.6667, 0.4468], ["Si", 0.8333, 0.0, 0.4468], ["Si", 0.6667, 0.1667, 0.4468], ["Si", 0.8333, 0.5, 0.4468], ["Si", 0.0, 0.8333, 0.4468], ["Si", 0.0, 0.3333, 0.4468], ["C", 1.0, 0.5, 0.4328], ["C", 0.1667, 0.8333, 0.4328], ["C", 0.0, 0.0, 0.4328], ["C", 0.1667, 0.3333, 0.4328], ["C", 0.3333, 0.6667, 0.4328], ["C", 0.3333, 0.1667, 0.4328], ["C", 0.5, 0.5, 0.4328], ["C", 0.6667, 0.8333, 0.4328], ["C", 0.5, 1.0, 0.4328], ["C", 0.6667, 0.3333, 0.4328], ["C", 0.8333, 0.6667, 0.4328], ["C", 0.8333, 0.1667, 0.4328], ["Si", 1.0, 0.5, 0.3902], ["Si", 0.1667, 0.8333, 0.3902], ["Si", 0.0, 0.0, 0.3902], ["Si", 0.1667, 0.3333, 0.3902], ["Si", 0.3333, 0.6667, 0.3902], ["Si", 0.3333, 0.1667, 0.3902], ["Si", 0.5, 0.5, 0.3902], ["Si", 0.6667, 0.8333, 0.3902], ["Si", 0.5, 1.0, 0.3902], ["Si", 0.6667, 0.3333, 0.3902], ["Si", 0.8333, 0.6667, 0.3902], ["Si", 0.8333, 0.1667, 0.3902], ["C", 0.1667, 0.6667, 0.376], ["C", 0.3333, 0.0, 0.376], ["C", 0.1667, 0.1667, 0.376], ["C", 0.3333, 0.5, 0.376], ["C", 0.5, 0.8333, 0.376], ["C", 0.5, 0.3333, 0.376], ["C", 0.6667, 0.6667, 0.376], ["C", 0.8333, 0.0, 0.376], ["C", 0.6667, 0.1667, 0.376], ["C", 0.8333, 0.5, 0.376], ["C", 0.0, 0.8333, 0.376], ["C", 0.0, 0.3333, 0.376], ["H", 0.1667, 0.6667, 0.3519], ["H", 0.3333, 0.0, 0.3519], ["H", 0.1667, 0.1667, 0.3519], ["H", 0.3333, 0.5, 0.3519], ["H", 0.5, 0.8333, 0.3519], ["H", 0.5, 0.3333, 0.3519], ["H", 0.6667, 0.6667, 0.3519], ["H", 0.8333, 0.0, 0.3519], ["H", 0.6667, 0.1667, 0.3519], ["H", 0.8333, 0.5, 0.3519], ["H", 0.0, 0.8333, 0.3519], ["H", 0.0, 0.3333, 0.3519], ["Si", 0.001, 0.508, 0.9996], ["Si", 0.1643, 0.8416, 0.9984], ["Si", 0.0009, 0.0033, 0.9998], ["Si", 0.1766, 0.3472, 0.9995], ["Si", 0.3375, 0.6749, 0.0002], ["Si", 0.3305, 0.1723, 0.9994], ["Si", 0.5032, 0.5112, 0.0008], ["Si", 0.6727, 0.8397, 0.0], ["Si", 0.5018, 0.0166, 0.0003], ["Si", 0.6712, 0.3432, 0.0028], ["Si", 0.8317, 0.6703, 0.0013], ["Si", 0.8366, 0.1696, 0.0007], ["C", 0.169, 0.6747, 0.0127], ["C", 0.3313, 0.0051, 0.0141], ["C", 0.1657, 0.173, 0.0134], ["C", 0.3379, 0.51, 0.0155], ["C", 0.5049, 0.8449, 0.0122], ["C", 0.4999, 0.3395, 0.0135], ["C", 0.6686, 0.6732, 0.0153], ["C", 0.8366, 0.0043, 0.0148], ["C", 0.6714, 0.1746, 0.015], ["C", 0.8371, 0.5079, 0.0155], ["C", 0.9992, 0.8373, 0.0141], ["C", 0.0039, 0.3407, 0.0126], ["Si", 0.167, 0.6681, 0.0561], ["Si", 0.3326, 0.0004, 0.0565], ["Si", 0.1662, 0.1676, 0.0563], ["Si", 0.334, 0.5015, 0.0572], ["Si", 0.5009, 0.8355, 0.0561], ["Si", 0.4994, 0.3342, 0.0566], ["Si", 0.667, 0.6678, 0.0573], ["Si", 0.834, 0.0004, 0.057], ["Si", 0.6674, 0.1675, 0.0572], ["Si", 0.8344, 0.5015, 0.0574], ["Si", 1.0, 0.8341, 0.0567], ["Si", 0.0008, 0.3347, 0.0562], ["C", 0.1667, 0.5, 0.0707], ["C", 0.3333, 0.8333, 0.0707], ["C", 0.1667, 1.0, 0.0707], ["C", 0.3333, 0.3333, 0.0707], ["C", 0.5, 0.6667, 0.0707], ["C", 0.5, 0.1667, 0.0707], ["C", 0.6667, 0.5, 0.0707], ["C", 0.8333, 0.8333, 0.0707], ["C", 0.6667, 1.0, 0.0707], ["C", 0.8333, 0.3333, 0.0707], ["C", 0.0, 0.6667, 0.0707], ["C", 0.0, 0.1667, 0.0707], ["Si", 0.1667, 0.5, 0.1134], ["Si", 0.3333, 0.8333, 0.1134], ["Si", 0.1667, 1.0, 0.1134], ["Si", 0.3333, 0.3333, 0.1134], ["Si", 0.5, 0.6667, 0.1134], ["Si", 0.5, 0.1667, 0.1134], ["Si", 0.6667, 0.5, 0.1134], ["Si", 0.8333, 0.8333, 0.1134], ["Si", 0.6667, 1.0, 0.1134], ["Si", 0.8333, 0.3333, 0.1134], ["Si", 0.0, 0.6667, 0.1134], ["Si", 0.0, 0.1667, 0.1134], ["C", 0.1667, 0.6667, 0.1276], ["C", 0.3333, 0.0, 0.1276], ["C", 0.1667, 0.1667, 0.1276], ["C", 0.3333, 0.5, 0.1276], ["C", 0.5, 0.8333, 0.1276], ["C", 0.5, 0.3333, 0.1276], ["C", 0.6667, 0.6667, 0.1276], ["C", 0.8333, 0.0, 0.1276], ["C", 0.6667, 0.1667, 0.1276], ["C", 0.8333, 0.5, 0.1276], ["C", 0.0, 0.8333, 0.1276], ["C", 0.0, 0.3333, 0.1276], ["Si", 0.1667, 0.6667, 0.17], ["Si", 0.3333, 0.0, 0.17], ["Si", 0.1667, 0.1667, 0.17], ["Si", 0.3333, 0.5, 0.17], ["Si", 0.5, 0.8333, 0.17], ["Si", 0.5, 0.3333, 0.17], ["Si", 0.6667, 0.6667, 0.17], ["Si", 0.8333, 0.0, 0.17], ["Si", 0.6667, 0.1667, 0.17], ["Si", 0.8333, 0.5, 0.17], ["Si", 0.0, 0.8333, 0.17], ["Si", 0.0, 0.3333, 0.17], ["C", 1.0, 0.5, 0.1841], ["C", 0.1667, 0.8333, 0.1841], ["C", 0.0, 0.0, 0.1841], ["C", 0.1667, 0.3333, 0.1841], ["C", 0.3333, 0.6667, 0.1841], ["C", 0.3333, 0.1667, 0.1841], ["C", 0.5, 0.5, 0.1841], ["C", 0.6667, 0.8333, 0.1841], ["C", 0.5, 1.0, 0.1841], ["C", 0.6667, 0.3333, 0.1841], ["C", 0.8333, 0.6667, 0.1841], ["C", 0.8333, 0.1667, 0.1841], ["Si", 1.0, 0.5, 0.2267], ["Si", 0.1667, 0.8333, 0.2267], ["Si", 0.0, 0.0, 0.2267], ["Si", 0.1667, 0.3333, 0.2267], ["Si", 0.3333, 0.6667, 0.2267], ["Si", 0.3333, 0.1667, 0.2267], ["Si", 0.5, 0.5, 0.2267], ["Si", 0.6667, 0.8333, 0.2267], ["Si", 0.5, 1.0, 0.2267], ["Si", 0.6667, 0.3333, 0.2267], ["Si", 0.8333, 0.6667, 0.2267], ["Si", 0.8333, 0.1667, 0.2267], ["C", 0.1667, 0.6667, 0.2409], ["C", 0.3333, 0.0, 0.2409], ["C", 0.1667, 0.1667, 0.2409], ["C", 0.3333, 0.5, 0.2409], ["C", 0.5, 0.8333, 0.2409], ["C", 0.5, 0.3333, 0.2409], ["C", 0.6667, 0.6667, 0.2409], ["C", 0.8333, 0.0, 0.2409], ["C", 0.6667, 0.1667, 0.2409], ["C", 0.8333, 0.5, 0.2409], ["C", 0.0, 0.8333, 0.2409], ["C", 0.0, 0.3333, 0.2409], ["H", 0.1667, 0.6667, 0.265], ["H", 0.3333, 0.0, 0.265], ["H", 0.1667, 0.1667, 0.265], ["H", 0.3333, 0.5, 0.265], ["H", 0.5, 0.8333, 0.265], ["H", 0.5, 0.3333, 0.265], ["H", 0.6667, 0.6667, 0.265], ["H", 0.8333, 0.0, 0.265], ["H", 0.6667, 0.1667, 0.265], ["H", 0.8333, 0.5, 0.265], ["H", 0.0, 0.8333, 0.265], ["H", 0.0, 0.3333, 0.265], ["O", 0.7584, 0.3822, 0.7811], ["Ca", 0.358, 0.4389, 0.8272], ["Be", 0.5807, 0.4328, 0.8557], ["O", 0.1655, 0.3152, 0.6535], ["Be", 0.2695, 0.963, 0.7348], ["Be", 0.0791, 0.8953, 0.8813], ["Be", 0.442, 0.9307, 0.6857], ["O", 0.0457, 0.5802, 0.7833], ["O", 0.892, 0.139, 0.7507], ["Be", 0.2754, 0.5726, 0.8898], ["O", 0.6432, 0.3542, 0.6539], ["Be", 0.7427, 0.1613, 0.8588], ["O", 0.3423, 0.6543, 0.7467], ["Be", 0.7785, 0.3845, 0.8493], ["O", 0.604, 0.4394, 0.8208], ["Be", 0.086, 0.7341, 0.7739], ["Ca", 0.2932, 0.3278, 0.7351], ["O", 0.8277, 0.5114, 0.916], ["O", 0.4419, 0.2749, 0.6994], ["Be", 0.8458, 0.1945, 0.9273], ["Be", 0.2838, 0.7872, 0.8915], ["O", 0.2397, 0.0691, 0.7528], ["Be", 0.3214, 0.742, 0.9355], ["Be", 0.3084, 0.4315, 0.6696], ["O", 0.8511, 0.3255, 0.8721], ["O", 0.3581, 0.9928, 0.7044], ["O", 0.8064, 0.6264, 0.7487], ["Be", 0.7613, 0.467, 0.7524], ["O", 0.3429, 0.6664, 0.9634], ["O", 0.7473, 0.9489, 0.7924], ["O", 0.5301, 0.4439, 0.7449], ["O", 0.8516, 0.6871, 0.6532], ["Ca", 0.694, 0.1672, 0.7525], ["Be", 0.1454, 0.1758, 0.8044], ["O", 0.5115, 0.5442, 0.9642], ["Be", 0.3183, 0.9583, 0.8491], ["O", 0.3517, 0.1673, 0.6529], ["O", 0.0122, 0.0036, 0.6554], ["O", 0.6785, 0.6644, 0.9139], ["Be", 0.0054, 0.3768, 0.8851], ["O", 0.8117, 0.6504, 0.9638], ["Be", 0.9618, 0.8647, 0.816], ["Be", 0.0703, 0.9606, 0.7678], ["Be", 0.4803, 0.8486, 0.8495], ["O", 0.9316, 0.9262, 0.7438], ["O", 0.8295, 0.1415, 0.9644], ["Be", 0.2157, 0.5454, 0.7253], ["O", 0.0054, 0.9279, 0.8516], ["Be", 0.5171, 0.5651, 0.899], ["Be", 0.9873, 0.2448, 0.8296], ["Be", 0.8631, 0.7681, 0.7271], ["Be", 0.3447, 0.1666, 0.7779], ["O", 0.8716, 0.5245, 0.8309], ["O", 0.9838, 0.7601, 0.7027], ["O", 0.4072, 0.8767, 0.917], ["Be", 0.8903, 0.0158, 0.7713], ["Be", 0.0563, 0.506, 0.932], ["Be", 0.8285, 0.658, 0.9127], ["O", 0.3176, 0.1648, 0.963], ["Be", 0.1056, 0.4647, 0.7817], ["Be", 0.1032, 0.0936, 0.8574], ["O", 0.3017, 0.6597, 0.6528], ["O", 0.5069, 0.5078, 0.8678], ["O", 0.1113, 0.4092, 0.7459], ["O", 0.4727, 0.8092, 0.6995], ["O", 0.542, 0.9275, 0.7553], ["Be", 0.1082, 0.736, 0.7153], ["O", 0.9876, 0.9875, 0.9618], ["Be", 0.8264, 0.504, 0.9511], ["Be", 0.6398, 0.2077, 0.9504], ["Be", 0.5144, 0.0364, 0.906], ["O", 0.7053, 0.2109, 0.9207], ["O", 0.0592, 0.8384, 0.7927], ["O", 0.6726, 0.8501, 0.655], ["O", 0.0453, 0.1835, 0.7059], ["O", 0.1877, 0.636, 0.9153], ["Be", 0.996, 0.809, 0.6687], ["Be", 0.6504, 0.5991, 0.7391], ["O", 0.9826, 0.3532, 0.8077], ["O", 0.3556, 0.7223, 0.8682], ["O", 0.8627, 0.057, 0.9166], ["O", 0.0166, 0.0372, 0.7936], ["Be", 0.9062, 0.4538, 0.7998], ["Ca", 0.8332, 0.5054, 0.6843], ["Be", 0.6189, 0.3173, 0.802], ["Be", 0.3263, 0.1199, 0.8871], ["Be", 0.5036, 0.0806, 0.8133], ["O", 0.6993, 0.8366, 0.963], ["Be", 0.5598, 0.3526, 0.7229], ["O", 0.1496, 0.8545, 0.9618], ["O", 0.3081, 0.5052, 0.6988], ["Be", 0.7516, 0.3552, 0.8996], ["O", 0.6509, 0.2085, 0.8294], ["Be", 0.3715, 0.1207, 0.6854], ["O", 0.1411, 0.8032, 0.6538], ["Be", 0.3797, 0.0853, 0.9457], ["O", 0.7898, 0.7344, 0.8185], ["O", 0.9965, 0.3474, 0.9197], ["O", 0.4191, 0.1168, 0.9127], ["O", 0.5368, 0.7028, 0.7888], ["O", 0.8454, 0.1127, 0.8445], ["Be", 0.3767, 0.6312, 0.7786], ["O", 0.4573, 0.4596, 0.6538], ["O", 0.1482, 0.4557, 0.8695], ["Ca", 0.7916, 0.8838, 0.8807], ["O", 0.5056, 0.0673, 0.9644], ["O", 0.1768, 0.806, 0.745], ["Be", 0.8331, 0.9931, 0.9492], ["Ca", 0.1462, 0.6163, 0.8343], ["Be", 0.488, 0.3301, 0.6651], ["O", 0.982, 0.5153, 0.9628], ["O", 0.6912, 0.355, 0.9659], ["O", 0.3722, 0.5361, 0.9139], ["Be", 0.7644, 0.579, 0.8194], ["O", 0.1713, 0.0959, 0.8891], ["Be", 0.7685, 0.004, 0.6691], ["O", 0.2015, 0.8544, 0.8721], ["O", 0.7073, 0.3595, 0.7243], ["O", 0.6421, 0.3491, 0.8731], ["Be", 0.6481, 0.8177, 0.6979], ["O", 0.0053, 0.5103, 0.6528], ["O", 0.4845, 0.168, 0.7879], ["Be", 0.6625, 0.7652, 0.8127], ["O", 0.6872, 0.717, 0.7156], ["Ca", 0.1234, 0.2143, 0.9259], ["Be", 0.744, 0.9871, 0.825], ["O", 0.8673, 0.1541, 0.6544], ["O", 0.1649, 0.6396, 0.7007], ["Be", 0.6015, 0.8594, 0.7758], ["O", 0.2917, 0.2668, 0.79], ["O", 0.4992, 0.9975, 0.6554], ["O", 0.1236, 0.2205, 0.8367], ["Be", 0.0307, 0.8717, 0.9442], ["O", 0.413, 0.9248, 0.8271], ["O", 0.6266, 0.8479, 0.8414], ["Be", 0.6653, 0.6743, 0.9497], ["Be", 0.3462, 0.6597, 0.6866], ["Be", 0.146, 0.6484, 0.6651], ["O", 0.5874, 0.0591, 0.8742], ["Be", 0.3573, 0.5242, 0.9491], ["Be", 0.5506, 0.1814, 0.8603], ["O", 0.3841, 0.1239, 0.8546], ["O", 0.2566, 0.5368, 0.7999], ["Be", 0.0134, 0.2605, 0.7327], ["O", 0.9706, 0.8172, 0.9109], ["Be", 0.9048, 0.0388, 0.7221], ["Be", 0.4443, 0.8037, 0.7347], ["O", 0.7653, 0.9807, 0.7024], ["O", 0.2126, 0.3778, 0.9636], ["Be", 0.0344, 0.1682, 0.6704]]}, "structure_after_r2scan": {"lattice_angstrom": [[9.228, 5.328, 0.0], [-9.228, 5.328, 0.0], [0.0, 0.0, 44.423]], "sites_fractional": [["Si", 0.9965, 0.4959, 0.616], ["Si", 0.1611, 0.8256, 0.6164], ["Si", 0.9995, 0.9988, 0.6177], ["Si", 0.1634, 0.3269, 0.6159], ["Si", 0.328, 0.6636, 0.6158], ["Si", 0.3307, 0.1586, 0.6157], ["Si", 0.4913, 0.4907, 0.6165], ["Si", 0.6643, 0.8296, 0.6179], ["Si", 0.4981, 0.9958, 0.6188], ["Si", 0.6606, 0.3325, 0.617], ["Si", 0.8327, 0.666, 0.6169], ["Si", 0.8348, 0.1625, 0.6175], ["C", 0.163, 0.6625, 0.6015], ["C", 0.3305, 0.9925, 0.6032], ["C", 0.1657, 0.1627, 0.6023], ["C", 0.3292, 0.4969, 0.6028], ["C", 0.4978, 0.8298, 0.6035], ["C", 0.4949, 0.3282, 0.6016], ["C", 0.6614, 0.6606, 0.6043], ["C", 0.8311, 0.9952, 0.6027], ["C", 0.6658, 0.165, 0.6048], ["C", 0.8299, 0.497, 0.6029], ["C", 0.9986, 0.8327, 0.6026], ["C", 0.9981, 0.3297, 0.6028], ["Si", 0.166, 0.6662, 0.5597], ["Si", 0.3327, 0.9983, 0.5605], ["Si", 0.1663, 0.1657, 0.5601], ["Si", 0.3326, 0.4994, 0.5601], ["Si", 0.4998, 0.8331, 0.5607], ["Si", 0.4992, 0.3326, 0.5598], ["Si", 0.6656, 0.6655, 0.5609], ["Si", 0.8329, 0.999, 0.5605], ["Si", 0.6666, 0.1663, 0.5612], ["Si", 0.8326, 0.4993, 0.5604], ["Si", 0.9999, 0.8338, 0.5603], ["Si", 0.9994, 0.3325, 0.5603], ["C", 0.1667, 0.5, 0.5462], ["C", 0.3333, 0.8333, 0.5462], ["C", 0.1667, 1.0, 0.5462], ["C", 0.3333, 0.3333, 0.5462], ["C", 0.5, 0.6667, 0.5462], ["C", 0.5, 0.1667, 0.5462], ["C", 0.6667, 0.5, 0.5462], ["C", 0.8333, 0.8333, 0.5462], ["C", 0.6667, 1.0, 0.5462], ["C", 0.8333, 0.3333, 0.5462], ["C", 0.0, 0.6667, 0.5462], ["C", 0.0, 0.1667, 0.5462], ["Si", 0.1667, 0.5, 0.5035], ["Si", 0.3333, 0.8333, 0.5035], ["Si", 0.1667, 1.0, 0.5035], ["Si", 0.3333, 0.3333, 0.5035], ["Si", 0.5, 0.6667, 0.5035], ["Si", 0.5, 0.1667, 0.5035], ["Si", 0.6667, 0.5, 0.5035], ["Si", 0.8333, 0.8333, 0.5035], ["Si", 0.6667, 1.0, 0.5035], ["Si", 0.8333, 0.3333, 0.5035], ["Si", 0.0, 0.6667, 0.5035], ["Si", 0.0, 0.1667, 0.5035], ["C", 0.1667, 0.6667, 0.4893], ["C", 0.3333, 0.0, 0.4893], ["C", 0.1667, 0.1667, 0.4893], ["C", 0.3333, 0.5, 0.4893], ["C", 0.5, 0.8333, 0.4893], ["C", 0.5, 0.3333, 0.4893], ["C", 0.6667, 0.6667, 0.4893], ["C", 0.8333, 0.0, 0.4893], ["C", 0.6667, 0.1667, 0.4893], ["C", 0.8333, 0.5, 0.4893], ["C", 0.0, 0.8333, 0.4893], ["C", 0.0, 0.3333, 0.4893], ["Si", 0.1667, 0.6667, 0.4468], ["Si", 0.3333, 0.0, 0.4468], ["Si", 0.1667, 0.1667, 0.4468], ["Si", 0.3333, 0.5, 0.4468], ["Si", 0.5, 0.8333, 0.4468], ["Si", 0.5, 0.3333, 0.4468], ["Si", 0.6667, 0.6667, 0.4468], ["Si", 0.8333, 0.0, 0.4468], ["Si", 0.6667, 0.1667, 0.4468], ["Si", 0.8333, 0.5, 0.4468], ["Si", 0.0, 0.8333, 0.4468], ["Si", 0.0, 0.3333, 0.4468], ["C", 1.0, 0.5, 0.4328], ["C", 0.1667, 0.8333, 0.4328], ["C", 0.0, 0.0, 0.4328], ["C", 0.1667, 0.3333, 0.4328], ["C", 0.3333, 0.6667, 0.4328], ["C", 0.3333, 0.1667, 0.4328], ["C", 0.5, 0.5, 0.4328], ["C", 0.6667, 0.8333, 0.4328], ["C", 0.5, 1.0, 0.4328], ["C", 0.6667, 0.3333, 0.4328], ["C", 0.8333, 0.6667, 0.4328], ["C", 0.8333, 0.1667, 0.4328], ["Si", 1.0, 0.5, 0.3902], ["Si", 0.1667, 0.8333, 0.3902], ["Si", 0.0, 0.0, 0.3902], ["Si", 0.1667, 0.3333, 0.3902], ["Si", 0.3333, 0.6667, 0.3902], ["Si", 0.3333, 0.1667, 0.3902], ["Si", 0.5, 0.5, 0.3902], ["Si", 0.6667, 0.8333, 0.3902], ["Si", 0.5, 1.0, 0.3902], ["Si", 0.6667, 0.3333, 0.3902], ["Si", 0.8333, 0.6667, 0.3902], ["Si", 0.8333, 0.1667, 0.3902], ["C", 0.1667, 0.6667, 0.376], ["C", 0.3333, 0.0, 0.376], ["C", 0.1667, 0.1667, 0.376], ["C", 0.3333, 0.5, 0.376], ["C", 0.5, 0.8333, 0.376], ["C", 0.5, 0.3333, 0.376], ["C", 0.6667, 0.6667, 0.376], ["C", 0.8333, 0.0, 0.376], ["C", 0.6667, 0.1667, 0.376], ["C", 0.8333, 0.5, 0.376], ["C", 0.0, 0.8333, 0.376], ["C", 0.0, 0.3333, 0.376], ["H", 0.1667, 0.6667, 0.3519], ["H", 0.3333, 0.0, 0.3519], ["H", 0.1667, 0.1667, 0.3519], ["H", 0.3333, 0.5, 0.3519], ["H", 0.5, 0.8333, 0.3519], ["H", 0.5, 0.3333, 0.3519], ["H", 0.6667, 0.6667, 0.3519], ["H", 0.8333, 0.0, 0.3519], ["H", 0.6667, 0.1667, 0.3519], ["H", 0.8333, 0.5, 0.3519], ["H", 0.0, 0.8333, 0.3519], ["H", 0.0, 0.3333, 0.3519], ["Si", 0.0011, 0.5035, 0.9996], ["Si", 0.1651, 0.8375, 0.9984], ["Si", 0.0013, 0.9994, 0.9998], ["Si", 0.1767, 0.343, 0.9994], ["Si", 0.3369, 0.6703, 0.0001], ["Si", 0.3311, 0.1688, 0.999], ["Si", 0.5035, 0.5074, 0.0008], ["Si", 0.6727, 0.8358, 0.9998], ["Si", 0.5022, 0.0119, 0.0002], ["Si", 0.6708, 0.339, 0.0024], ["Si", 0.8322, 0.6663, 0.0011], ["Si", 0.8375, 0.1655, 0.0006], ["C", 0.169, 0.671, 0.0127], ["C", 0.3321, 0.0021, 0.0139], ["C", 0.1663, 0.1696, 0.0132], ["C", 0.3381, 0.5065, 0.0154], ["C", 0.5046, 0.841, 0.0119], ["C", 0.5001, 0.3362, 0.0134], ["C", 0.6692, 0.67, 0.0152], ["C", 0.8365, 0.0004, 0.0148], ["C", 0.6719, 0.1711, 0.0147], ["C", 0.8369, 0.504, 0.0153], ["C", 0.9996, 0.8337, 0.014], ["C", 0.0041, 0.3371, 0.0127], ["Si", 0.1669, 0.6675, 0.056], ["Si", 0.3326, 0.9999, 0.0564], ["Si", 0.1662, 0.1669, 0.0562], ["Si", 0.334, 0.5009, 0.0571], ["Si", 0.501, 0.8349, 0.056], ["Si", 0.4993, 0.3336, 0.0564], ["Si", 0.6671, 0.6673, 0.0571], ["Si", 0.834, 0.9996, 0.0569], ["Si", 0.6676, 0.1671, 0.057], ["Si", 0.8343, 0.5009, 0.0573], ["Si", 0.9998, 0.8333, 0.0566], ["Si", 0.0009, 0.334, 0.0561], ["C", 0.1667, 0.5, 0.0707], ["C", 0.3333, 0.8333, 0.0707], ["C", 0.1667, 1.0, 0.0707], ["C", 0.3333, 0.3333, 0.0707], ["C", 0.5, 0.6667, 0.0707], ["C", 0.5, 0.1667, 0.0707], ["C", 0.6667, 0.5, 0.0707], ["C", 0.8333, 0.8333, 0.0707], ["C", 0.6667, 1.0, 0.0707], ["C", 0.8333, 0.3333, 0.0707], ["C", 0.0, 0.6667, 0.0707], ["C", 0.0, 0.1667, 0.0707], ["Si", 0.1667, 0.5, 0.1134], ["Si", 0.3333, 0.8333, 0.1134], ["Si", 0.1667, 1.0, 0.1134], ["Si", 0.3333, 0.3333, 0.1134], ["Si", 0.5, 0.6667, 0.1134], ["Si", 0.5, 0.1667, 0.1134], ["Si", 0.6667, 0.5, 0.1134], ["Si", 0.8333, 0.8333, 0.1134], ["Si", 0.6667, 1.0, 0.1134], ["Si", 0.8333, 0.3333, 0.1134], ["Si", 0.0, 0.6667, 0.1134], ["Si", 0.0, 0.1667, 0.1134], ["C", 0.1667, 0.6667, 0.1276], ["C", 0.3333, 0.0, 0.1276], ["C", 0.1667, 0.1667, 0.1276], ["C", 0.3333, 0.5, 0.1276], ["C", 0.5, 0.8333, 0.1276], ["C", 0.5, 0.3333, 0.1276], ["C", 0.6667, 0.6667, 0.1276], ["C", 0.8333, 0.0, 0.1276], ["C", 0.6667, 0.1667, 0.1276], ["C", 0.8333, 0.5, 0.1276], ["C", 0.0, 0.8333, 0.1276], ["C", 0.0, 0.3333, 0.1276], ["Si", 0.1667, 0.6667, 0.17], ["Si", 0.3333, 0.0, 0.17], ["Si", 0.1667, 0.1667, 0.17], ["Si", 0.3333, 0.5, 0.17], ["Si", 0.5, 0.8333, 0.17], ["Si", 0.5, 0.3333, 0.17], ["Si", 0.6667, 0.6667, 0.17], ["Si", 0.8333, 0.0, 0.17], ["Si", 0.6667, 0.1667, 0.17], ["Si", 0.8333, 0.5, 0.17], ["Si", 0.0, 0.8333, 0.17], ["Si", 0.0, 0.3333, 0.17], ["C", 1.0, 0.5, 0.1841], ["C", 0.1667, 0.8333, 0.1841], ["C", 0.0, 0.0, 0.1841], ["C", 0.1667, 0.3333, 0.1841], ["C", 0.3333, 0.6667, 0.1841], ["C", 0.3333, 0.1667, 0.1841], ["C", 0.5, 0.5, 0.1841], ["C", 0.6667, 0.8333, 0.1841], ["C", 0.5, 1.0, 0.1841], ["C", 0.6667, 0.3333, 0.1841], ["C", 0.8333, 0.6667, 0.1841], ["C", 0.8333, 0.1667, 0.1841], ["Si", 1.0, 0.5, 0.2267], ["Si", 0.1667, 0.8333, 0.2267], ["Si", 0.0, 0.0, 0.2267], ["Si", 0.1667, 0.3333, 0.2267], ["Si", 0.3333, 0.6667, 0.2267], ["Si", 0.3333, 0.1667, 0.2267], ["Si", 0.5, 0.5, 0.2267], ["Si", 0.6667, 0.8333, 0.2267], ["Si", 0.5, 1.0, 0.2267], ["Si", 0.6667, 0.3333, 0.2267], ["Si", 0.8333, 0.6667, 0.2267], ["Si", 0.8333, 0.1667, 0.2267], ["C", 0.1667, 0.6667, 0.2409], ["C", 0.3333, 0.0, 0.2409], ["C", 0.1667, 0.1667, 0.2409], ["C", 0.3333, 0.5, 0.2409], ["C", 0.5, 0.8333, 0.2409], ["C", 0.5, 0.3333, 0.2409], ["C", 0.6667, 0.6667, 0.2409], ["C", 0.8333, 0.0, 0.2409], ["C", 0.6667, 0.1667, 0.2409], ["C", 0.8333, 0.5, 0.2409], ["C", 0.0, 0.8333, 0.2409], ["C", 0.0, 0.3333, 0.2409], ["H", 0.1667, 0.6667, 0.265], ["H", 0.3333, 0.0, 0.265], ["H", 0.1667, 0.1667, 0.265], ["H", 0.3333, 0.5, 0.265], ["H", 0.5, 0.8333, 0.265], ["H", 0.5, 0.3333, 0.265], ["H", 0.6667, 0.6667, 0.265], ["H", 0.8333, 0.0, 0.265], ["H", 0.6667, 0.1667, 0.265], ["H", 0.8333, 0.5, 0.265], ["H", 0.0, 0.8333, 0.265], ["H", 0.0, 0.3333, 0.265], ["O", 0.7594, 0.3696, 0.7805], ["Ca", 0.3639, 0.4277, 0.8278], ["Be", 0.58, 0.41, 0.8564], ["O", 0.1653, 0.3149, 0.6534], ["Be", 0.2713, 0.9535, 0.7348], ["Be", 0.0824, 0.8838, 0.8817], ["Be", 0.443, 0.9232, 0.6853], ["O", 0.0486, 0.5709, 0.784], ["O", 0.8845, 0.1285, 0.7491], ["Be", 0.2772, 0.5559, 0.8898], ["O", 0.6402, 0.3488, 0.6533], ["Be", 0.7538, 0.1422, 0.8625], ["O", 0.3464, 0.6437, 0.7471], ["Be", 0.7795, 0.3593, 0.8486], ["O", 0.6012, 0.4174, 0.8213], ["Be", 0.0862, 0.7259, 0.7746], ["Ca", 0.2924, 0.3127, 0.7355], ["O", 0.8286, 0.5024, 0.9157], ["O", 0.4409, 0.2671, 0.6988], ["Be", 0.851, 0.1875, 0.9282], ["Be", 0.2834, 0.77, 0.8908], ["O", 0.2451, 0.0621, 0.7524], ["Be", 0.3193, 0.7289, 0.9351], ["Be", 0.3091, 0.4279, 0.6694], ["O", 0.8577, 0.3093, 0.8724], ["O", 0.359, 0.9856, 0.7041], ["O", 0.8061, 0.6159, 0.7488], ["Be", 0.7594, 0.4559, 0.7523], ["O", 0.3409, 0.6573, 0.9633], ["O", 0.7563, 0.9327, 0.7928], ["O", 0.5304, 0.4352, 0.7442], ["O", 0.851, 0.6807, 0.6532], ["Ca", 0.6865, 0.1526, 0.7503], ["Be", 0.159, 0.1758, 0.8035], ["O", 0.5126, 0.5387, 0.9641], ["Be", 0.3209, 0.9416, 0.8487], ["O", 0.3493, 0.1628, 0.6525], ["O", 0.0104, 0.0132, 0.6547], ["O", 0.6791, 0.655, 0.9139], ["Be", 0.0108, 0.3616, 0.8857], ["O", 0.8131, 0.645, 0.9635], ["Be", 0.9568, 0.8267, 0.819], ["Be", 0.072, 0.9591, 0.7673], ["Be", 0.4776, 0.8232, 0.8479], ["O", 0.9338, 0.9171, 0.7424], ["O", 0.8333, 0.1345, 0.9644], ["Be", 0.2208, 0.5336, 0.7258], ["O", 0.005, 0.9108, 0.8513], ["Be", 0.5184, 0.5492, 0.8998], ["Be", 0.9901, 0.2277, 0.8289], ["Be", 0.8644, 0.7576, 0.727], ["Be", 0.3519, 0.1549, 0.7778], ["O", 0.8709, 0.5026, 0.8309], ["O", 0.9843, 0.7423, 0.7029], ["O", 0.4078, 0.8603, 0.9161], ["Be", 0.8946, 0.0138, 0.7704], ["Be", 0.0582, 0.4945, 0.9324], ["Be", 0.8287, 0.6482, 0.9132], ["O", 0.3186, 0.1589, 0.9624], ["Be", 0.1093, 0.4535, 0.7816], ["Be", 0.1052, 0.0782, 0.8565], ["O", 0.3008, 0.6538, 0.6526], ["O", 0.5051, 0.4819, 0.8695], ["O", 0.1139, 0.3985, 0.7463], ["O", 0.4721, 0.8015, 0.6992], ["O", 0.55, 0.9126, 0.7554], ["Be", 0.1101, 0.723, 0.7161], ["O", 0.9886, 0.9812, 0.9617], ["Be", 0.8271, 0.4959, 0.9509], ["Be", 0.6423, 0.2007, 0.9503], ["Be", 0.5102, 0.0184, 0.9057], ["O", 0.7139, 0.2069, 0.9214], ["O", 0.0564, 0.8326, 0.7928], ["O", 0.6724, 0.8439, 0.6546], ["O", 0.0484, 0.1772, 0.706], ["O", 0.1866, 0.6226, 0.9147], ["Be", 0.9969, 0.7846, 0.6691], ["Be", 0.6513, 0.5904, 0.7387], ["O", 0.9855, 0.3395, 0.8076], ["O", 0.3539, 0.7029, 0.8675], ["O", 0.8656, 0.0486, 0.9166], ["O", 0.0341, 0.058, 0.7881], ["Be", 0.9074, 0.4387, 0.7993], ["Ca", 0.827, 0.4934, 0.6836], ["Be", 0.6207, 0.2975, 0.8021], ["Be", 0.3296, 0.106, 0.8866], ["Be", 0.5083, 0.0625, 0.8126], ["O", 0.7004, 0.8311, 0.9627], ["Be", 0.5589, 0.3439, 0.7223], ["O", 0.151, 0.8478, 0.9617], ["O", 0.3092, 0.4975, 0.699], ["Be", 0.7558, 0.3451, 0.8998], ["O", 0.6533, 0.194, 0.8287], ["Be", 0.3722, 0.1131, 0.6846], ["O", 0.1412, 0.7972, 0.6536], ["Be", 0.3823, 0.0783, 0.9459], ["O", 0.788, 0.7087, 0.8199], ["O", 0.0018, 0.337, 0.9204], ["O", 0.4203, 0.1026, 0.9128], ["O", 0.5422, 0.6875, 0.7887], ["O", 0.8496, 0.0947, 0.845], ["Be", 0.3812, 0.6192, 0.7788], ["O", 0.4568, 0.4558, 0.6536], ["O", 0.1526, 0.4364, 0.8699], ["Ca", 0.7937, 0.8729, 0.8817], ["O", 0.507, 0.0594, 0.964], ["O", 0.1777, 0.7968, 0.7455], ["Be", 0.8357, 0.9868, 0.9494], ["Ca", 0.1424, 0.5916, 0.8346], ["Be", 0.4851, 0.3242, 0.6645], ["O", 0.9821, 0.5077, 0.9626], ["O", 0.6901, 0.3486, 0.9654], ["O", 0.3743, 0.5255, 0.9141], ["Be", 0.7602, 0.5524, 0.8198], ["O", 0.1732, 0.0795, 0.8884], ["Be", 0.7712, 0.0, 0.6683], ["O", 0.2026, 0.8388, 0.8717], ["O", 0.7058, 0.3501, 0.7237], ["O", 0.6465, 0.3306, 0.873], ["Be", 0.6539, 0.8085, 0.6959], ["O", 0.0042, 0.5071, 0.6527], ["O", 0.4891, 0.1483, 0.7868], ["Be", 0.6666, 0.7473, 0.8128], ["O", 0.6893, 0.7057, 0.7143], ["Ca", 0.1307, 0.2026, 0.9265], ["Be", 0.7464, 0.9705, 0.8252], ["O", 0.8562, 0.1521, 0.654], ["O", 0.1709, 0.6332, 0.7006], ["Be", 0.6107, 0.8447, 0.7756], ["O", 0.3099, 0.261, 0.791], ["O", 0.4974, 0.9939, 0.6552], ["O", 0.1285, 0.2066, 0.8363], ["Be", 0.0295, 0.8616, 0.9445], ["O", 0.417, 0.9082, 0.8271], ["O", 0.6283, 0.8296, 0.8412], ["Be", 0.6663, 0.6682, 0.9497], ["Be", 0.3406, 0.6523, 0.6871], ["Be", 0.147, 0.6416, 0.6648], ["O", 0.5955, 0.0481, 0.8753], ["Be", 0.3584, 0.5157, 0.9493], ["Be", 0.557, 0.1643, 0.86], ["O", 0.3892, 0.1069, 0.8546], ["O", 0.2603, 0.5244, 0.8001], ["Be", 0.0123, 0.2512, 0.7327], ["O", 0.9714, 0.807, 0.911], ["Be", 0.9048, 0.0292, 0.7212], ["Be", 0.4501, 0.7918, 0.7345], ["O", 0.7676, 0.9716, 0.7013], ["O", 0.2139, 0.37, 0.9636], ["Be", 0.0428, 0.1657, 0.6705]]}, "definitions": "The barrier for holes is the channel's valence edge less the insulator's, and that for electrons is the insulator's conduction edge less the channel's. By our own rule, the glass's valence edge passes over one filled level for every 20 anions, which in oxides usually puts it 0.2 to 0.7 eV under the highest, and with nitrogen can put it further. Its conduction edge passes over up to as many empty levels that are spread over fewer than ten atoms.", "run_times": ["r²SCAN and HSE06 on the channel's crystal (8 atoms): 8 s on 16 vCPUs (Intel Xeon).", "melt, quench and vibrations of the glass with PET-MAD, 6 runs (146 atoms): 3,150 to 4,422 s each on 4 vCPUs (AMD EPYC).", "r²SCAN relaxation of the glass in the DFT code, 6 runs (146 atoms): 110 to 325 s each on 16 vCPUs (Intel Xeon).", "levels of the glass in the DFT code, once with HSE06 and twice with dielectric-dependent PBE0, 6 runs (146 atoms): 280 to 797 s each on 16 vCPUs (Intel Xeon).", "melt and quench of the insulator on the channel with PET-MAD, 10 runs (318 atoms): 688 to 2,479 s each on 16 vCPUs (AMD EPYC, Intel Xeon).", "r²SCAN relaxation of the stack in the DFT code, 10 runs (414 atoms): 169 to 435 s each on 16 vCPUs (Intel Xeon)."]}